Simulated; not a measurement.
{"step": "Al(CH3)2ClF* → Al(CH3)2F* + Cl*", "face": "IrAl(110)", "about": "Part of a network of reactions for the thermal atomic layer deposition of IrAl on itself. The slab was cut from the crystal at rev-vdW-DF2's lattice (a = 3.006 Å), and is 6.5 Å thick, with its lowest 50% of atoms held and Al and Ir outermost. In rev-vdW-DF2 it had the lowest surface energy, by only 1 to 3%, of 8 endings of 5 low-index faces that aren't polar, each in its smallest cell, at chemical potentials midway between those of the film's equilibria with its two neighbouring solids. In rev-vdW-DF2's tests of this slab with Cl, CO and an adatom, a finer k-mesh than the energies' moved an energy of adsorption by up to 0.04 eV (2.2%), a wider cell (where the site was the same) by 0.02 eV (1.0%), and more held layers by 0.08 eV (4.1%), where the percentages are of those energies' mean size.", "method": "Plane-wave PAW DFT in our DFT code. rev-vdW-DF2 made the structures and vibrations, from starts that learned potentials proposed, and r²SCAN+rVV10, optB88-vdW and RPBE are single points on those structures. optB88-vdW is close kin to rev-vdW-DF2, so their agreement shows little, and RPBE has no dispersion, so it binds large fragments too weakly. A star marks what is adsorbed. Each fragment is alone in its cell on a clean face, where a film that grows is crowded and rough. Energies are electronic, with no zero-point energy unless they say so. The slab is Al32Ir32, with its lowest 32 atoms held, in a cell of 1.02 nm² by 25 Å, with a dipole correction. Its k-mesh is 2×2 shifted for structures and 3×3 for energies, which are extrapolated from a Gaussian smearing of 0.2 eV. Each energy had a search for lower electronic states. rev-vdW-DF2's also tested for a magnet, and the other methods have spin only where it found one. Wavenumbers are with the slab held still, so by the reduced mass the stretch of a bond to one of its atoms is too low, by up to about half where that atom is much the lighter. Reactants and products are each at their lowest found, and apart, from runs that aren't among those timed here. Atoms count as bonded within 1.22 times the sum of their covalent radii plus 0.1 Å, and hollows of different stacking aren't told apart.", "search": "The learned potential PET-MAD began 18 scans and 40 guesses with the bonds half made, and refined the lowest, which it also tried at 24 other places. Another learned potential climbed from 32 copies of the lowest tops. DFT tried 2 of the lowest paths, and a lower one may exist. Moves between sites and conformers are taken to be faster than the step. One calculator jumped between all these structures, which is the likely cause of any warning on its trajectory's energy.", "known_errors": ["Against 15 barriers of small molecules on Ru, Rh, Ir and NiAl, derived from measurements (three are those of functionals that match molecular beams, one of them RPBE), the mean absolute error was 0.41 eV (46% of the mean size) in rev-vdW-DF2, 0.50 (55%) in r²SCAN+rVV10, 0.35 (39%) in optB88-vdW and 0.16 (18%) in RPBE. On average rev-vdW-DF2 put the 7 from the gas 0.56 eV (77%) too low, the 5 splittings on the surface 0.29 eV (31%) too low and the 3 recombinations 0.28 eV (22%) too high. In rev-vdW-DF2, 29 differences between them of over 0.2 eV (0.87 on average) were 58% off, and 86% had the right sign. So rev-vdW-DF2 missed our pass mark (0.2 eV and 25%, with differences under 50% off and 85% right in sign). RPBE met it. Trends between faces are barely tested. No measured case had a halogen, a precursor or a large ligand, or was on Mo or a silicide.", "In all 26 whole reactions that were checked against tabulated enthalpies (of metal halides, carbonyls and RuO₄), all four methods put the way from the gaseous precursor to the film too far uphill, by a mean 1.6 to 1.9 eV a molecule (47% to 57% of the mean size). Their spread doesn't show this error, and how it's shared among the steps is unknown.", "A random 162 steps were searched again on PET-MAD alone, about three times as hard and from another seed. In rev-vdW-DF2 its top was over 0.1 eV lower (about 14% of a typical barrier) in 24, and that much higher in 11. Only 10 of the lower ones were converged saddles that lead to the products, and those were at most 0.5 eV lower.", "As a test of the program alone, VASP made r²SCAN+rVV10 single points on the same structures for 1099 steps of smaller fragments without spin. Its barriers differed from our DFT code's by a mean 0.004 eV (0.6% of their mean size), and by at most 0.03."], "outcome": "On the lowest proposed path DFT couldn't converge this step's saddle, so the barrier is only an estimate, which may be too high or too low. The top is no stationary point: DFT relaxed it with its reacting coordinates held where PET-MAD's path was highest, and with springs on any other bond within the adsorbate that was about to part. ", "reaction_energy_eV": {"rev-vdW-DF2": -0.39, "r²SCAN+rVV10": -0.35, "optB88-vdW": -0.46, "RPBE": -0.46, "range": "0.11 eV, 27% of their mean size (0.11 eV without RPBE)", "signs": "agree"}, "in_rev-vdW-DF2": {"apart": {"Al(CH3)2ClF*": "Al to 2 Al and 2 Ir; C to 1 Ir (×2); Cl to 1 Al", "Al(CH3)2F*": "Al to 2 Al and 2 Ir; C to 1 Ir; F to 1 Al", "Cl*": "Cl to 2 Al and 1 Ir"}, "at_the_top": {"bonds_to_the_slab_Å": {"Al1–Ir(s)": [2.46, 2.5], "Al1–Al(s)": [2.81, 3.08], "C2–Ir(s)": [2.25], "C6–Ir(s)": [2.26], "Cl10–Al(s)": [2.43], "Cl10–Ir(s)": [2.78]}, "own_bonds_Å": {"Al1–C2": 2.41, "Al1–C6": 2.37, "Al1–Cl10": 2.78, "Al1–F11": 1.67}, "bader_charge_e": 0.12, "bader_charges_e": {"Al1": 2.22, "C2": -0.34, "C6": -0.35, "Cl10": -0.71, "F11": -0.86}, "work_function_eV": {"clean": 5.22, "with_it": 5.15}, "d_band_centre_of_the_bonded_atoms_when_clean_eV": -1.69, "largest_move_of_a_slab_atom_Å": 0.3, "wavenumbers_cm-1": "101i 34 77 81 98 137 159 193 209 215 245 262 284 316 387 396 729 732 778 782 806 1226 1231 1392 1395 1422 1437 2846 2887 2932 2933 3010 3026"}}, "run_times": ["a search for a fragment's poses with the learned potential PET-MAD (75 atoms): 566 s on 16 vCPUs (AMD EPYC).", "a search for a step's saddles with the learned potential PET-MAD (75 atoms): 485 s on 16 vCPUs (Intel Xeon).", "rev-vdW-DF2 search for a saddle and its ends in our DFT code, with the learned potential PET-MAD choosing the steps (75 atoms): 2,145 s on 16 vCPUs (AMD EPYC).", "rev-vdW-DF2 relaxation of a slab in our DFT code (64 atoms): 18 s on 16 vCPUs (AMD EPYC).", "rev-vdW-DF2 single point on a slab in our DFT code, with a search for lower electronic states, 3 runs (64 to 75 atoms): 13 to 223 s each on 16 vCPUs (AMD EPYC).", "r²SCAN+rVV10 single point on a slab in our DFT code, with a search for lower electronic states, 2 runs (64 to 75 atoms): 79 to 108 s each on 16 vCPUs (AMD EPYC).", "optB88-vdW single point on a slab in our DFT code, with a search for lower electronic states, 2 runs (64 to 75 atoms): 30 to 106 s each on 16 vCPUs (AMD EPYC, Intel Xeon).", "RPBE single point on a slab in our DFT code, with a search for lower electronic states, 2 runs (64 to 75 atoms): 19 to 39 s each on 16 vCPUs (AMD EPYC).", "searches for saddles and their ends with a learned potential, and not DFT (75 atoms): 10 s on one shared H100.", "rev-vdW-DF2 force constants of an adsorbate by finite differences in our DFT code, 2 runs (75 atoms): 804 to 1,052 s each on 16 vCPUs (Intel Xeon)."]}